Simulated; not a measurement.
{"formula": "CdSb2", "space_group": "P4_32_12", "property": "relaxed structure and formation energy", "method": {"name": "r²SCAN+rVV10", "program": "dft"}, "notes": ["A learned potential took the relaxation's first steps, and DFT finished it. No distortion of lower symmetry was looked for, except any that an order of spins or orbitals brings, so the crystal may be unstable against one.", "The values with spin–orbit coupling rest on a further run, with no atom moved. All the others leave it out.", "The hull is built from a list of measured and predicted phases of these elements, in the same method. Most of those were relaxed by a learned potential and then loosely by DFT, which in a few left the potential's cell as it was.", "A label such as Sb1 counts that element's sites, in the structure's order.", "The formation energy is relative to hcp Cd and rhombohedral Sb.", "Without spin–orbit coupling, a narrow gap in r²SCAN+rVV10 of a compound of Sb, Te, Hg or Tl can be too wide as well as too narrow."], "structure": {"cell": {"a": 6.173, "c": 22.24}, "sites": [["Cd", "8b", 0.1441, 0.3603, 0.3009], ["Sb", "8b", 0.0087, 0.0204, 0.377], ["Sb", "8b", 0.1718, 0.3098, 0.804]], "relaxed_in": "r²SCAN+rVV10", "before_relaxation": {"source": "a guess, made by putting other elements into another crystal's structure, and relaxing or resizing it with learned potentials", "space_group": "P4_32_12", "cell": {"a": 6.182, "c": 22.383}, "sites": [["Cd", "8b", 0.1437, 0.353, 0.3015], ["Sb", "8b", 0.0102, 0.0116, 0.3766], ["Sb", "8b", 0.174, 0.3165, 0.8038]]}}, "values": {"formation_energy_eV_per_atom": -0.018, "energy_above_hull_meV_per_atom": 37, "cohesive_energy_eV_per_atom": 2.32, "band_gap_eV": 0.88, "gap_is_direct": true, "least_direct_gap_eV": 0.88, "density_g_per_cm3": 5.58, "volume_Å3_per_atom": 35.31, "magnetic_order": "none", "formation_energy_with_spin_orbit_eV_per_atom": -0.018, "band_gap_with_spin_orbit_eV": 0.83, "least_direct_gap_with_spin_orbit_eV": 0.83, "dimensions_of_bonding": 3, "is_polar": false, "nearest_neighbours_Å": {"Sb–Sb": 2.79, "Cd–Sb": 2.8}, "neighbours": {"Cd": "4 Sb (1 at 2.80, 2 at 2.82 and 1 at 2.85 Å) [tetrahedron, angles 98 to 125°]", "Sb1": "2 Sb at 2.79 and 2.83 Å and 2 Cd at 2.82 and 2.85 Å", "Sb2": "2 Sb at 2.79 and 2.83 Å and 2 Cd at 2.80 and 2.82 Å"}, "lowest_mixture_of_other_formulas": [{"formula": "CdSb", "space_group": "Pbca", "share_of_atoms": 0.667, "formation_energy_eV_per_atom": -0.082, "structure_is_from": "the Materials Project"}, {"formula": "Sb", "share_of_atoms": 0.333}], "energy_above_that_mixture_meV_per_atom": 37}, "notes_on_the_results": {"notes": ["Another structure of this formula, one built by analogy with a form of CdAs₂, in space group I4_122, lies 17 meV per atom below the crystal. That structure has a formation energy of −0.035 eV per atom and 31.1 Å³ per atom, and is listed with 6 atoms in its primitive cell. On its own mesh of k-points, that structure's gap is 0.1 eV in r²SCAN+rVV10 (a full calculation, which looks between those k-points, may find it up to 1 eV narrower, or closed).", "The relaxed crystal is itself among the listed phases, one built by analogy with a form of CdP₂.", "No moments survive from a start with parallel spins.", "The band gap is direct, at M."], "on_the_method": {"known_error": "On compounds with a large volume per atom in our tests, it missed measured formation enthalpies by 0.06 eV per atom and volumes by 1.7% on average. Its competing phases and elements may have used any of our builds. Put on one zero, their energies agreed within 0.13 meV per atom in nine of ten, but about one magnetic run in fifty ended in another state."}}, "run_times": {"relaxation_and_ground_state": ["The learned potential PET-MAD, first guess at the structure, which DFT may not use (24 atoms): 14 s on 4 vCPUs (AMD EPYC).", "r²SCAN+rVV10 single point, 2 runs (24 atoms): 18 s (16 k-points, spin-polarised) and 23 s (72 k-points) on 16 vCPUs (AMD EPYC).", "r²SCAN+rVV10 single point (24 atoms, 16 k-points): 31 s on 4 vCPUs (AMD EPYC).", "r²SCAN+rVV10 relaxation, 2 runs (24 atoms): 22 s (50 k-points, 2 steps) and 46 s (32 k-points, 7 steps) on 16 vCPUs (AMD EPYC).", "r²SCAN+rVV10 single point with band energies, 3 runs (24 atoms, 16 k-points): from 17 s (bands at 11 k-points) to 39 s (bands at 29 k-points) on 16 vCPUs (AMD EPYC), summing to 74 s.", "r²SCAN+rVV10+SOC single point with band energies (24 atoms, 16 k-points, bands at 11 k-points): 64 s on 16 vCPUs (AMD EPYC).", "Together these used 69 vCPU-minutes."]}}